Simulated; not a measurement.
{"defect": "Si in place of Ga", "passivant": "H", "place": "0.8 Å into the Al₀.₂₅Ga₀.₇₅N from interface 1, the metal face, (0001), of Al₀.₂₅Ga₀.₇₅N under Si₃N₄", "stack": "Si₃N₄ on the polar faces of Al₀.₂₅Ga₀.₇₅N", "series": ["H beside Si on the Ga site of Al₀.₂₅Ga₀.₇₅N in a stack of Si₃N₄ on the polar faces of Al₀.₂₅Ga₀.₇₅N, by its depth at interface 1, the metal face, (0001), of Al₀.₂₅Ga₀.₇₅N under Si₃N₄"], "model": "The clean cell has 292 atoms and is 11.5 × 11.5 Å in the plane. It repeats 12 Å of Al₀.₂₅Ga₀.₇₅N and 11 Å of amorphous Si₃N₄, with no vacuum. In the plane the Al₀.₂₅Ga₀.₇₅N has r²SCAN's lattice constant of GaN (a = 3.184 Å). About a quarter of each plane's cations are Al, at random, but its band edges are an ordered alloy's. The film is one small network of about 3.0 g/cm³, which stands in for the glass. 10% of its atoms are H, which its band edges and permittivity leave out. Interface 1 has ten Ga–N and three Al–N bonds to the film. Interface 2 has seven N–Si bonds to the film, with three threefold N atoms left unbonded to it. Both faces' bonding was chosen by counting electrons, to fill every bond and to offset the crystal's polarisation. In r²SCAN the highest filled level, which lies mostly on N in the film, is 0.5 eV over the channel's valence edge. The cell has one twofold N atom, five fourfold N atoms and one fivefold Si atom. The cell has the bonds of a model of Si₃N₄ on the polar faces of GaN. That is one of 48 networks that were annealed by switching bonds under a model of springs, with 21 H atoms on chosen sorts of site. The learned potential PET-MAD relaxed the lowest, and r²SCAN chose among eight for a low energy, a clean gap, a small field in the channel and a usual density. The cell was aged until 47 anneals and pushes with PET-MAD proposed nothing that r²SCAN put 0.01 eV lower. r²SCAN then relaxed its atoms and its period. A real interface has many local structures, and this is only one.", "method": "Plane-wave PAW DFT in our DFT code, with waves that fade out about a cutoff of 510 eV and end at 561, the one k-point (¼, ¼, ¼) and 0.01 eV of Gaussian smearing. The meta-GGA r²SCAN and the screened hybrid HSE06 each relaxed all the atoms, at a fixed lattice. The learned potential PET-MAD, which knows no charge, relaxed 54 starts of the bare defect and 84 with the passivant, and proposed their forms. Rough neutral single points, and then the relaxed states' orbitals, suggested which charges could be stable with the Fermi level between about 0.0 and 5.2 eV on HSE06's scale below. No charge past ±4 was tried, nor past ±2 in a cell that differs from the clean one only by an O atom or an added H. r²SCAN relaxed the likeliest forms, and any that were built by rule, with the charge +1, 0 or −1 when bare and +2, +1 or 0 with the passivant. In each charge that the bare defect or the passivated one held, it also relaxed any new form among the lowest two that another learned potential found from those forms and 32 or more distortions. For the bare and the passivated defect that search had two rounds, whose starts and forms are counted together, repeats included. The second had more and other distortions, and handed up to twice as many forms to r²SCAN. Since the first binding energies suggested that the two cells had settled differently, each was then also started from the other's stable states, with the passivant taken out or put in as ions. HSE06 relaxed the lowest of them, and further starts. Each charge's lowest state was then solved again with a free spin and a search for lower electronic states. A charge counts only if it stays at the defect, and its periodic images are removed by this study's own solution of Komsa and Pasquarello's model for layered dielectrics. The single points are only of the charges that HSE06 holds. So small a cell can't show a shallow level. A layer's band edges are calculated apart, in the same functional on a k-mesh, and lined up by the potential at its inner atoms. They are the bulk material's, and lack a thin layer's confinement, though a monolayer's are those of the lone sheet. A crystal's have r²SCAN's shift from spin–orbit coupling, which nothing else has, and a glass's lie in the tails of its bands. No energy has vibrations or temperature.", "known_errors": "Against 10 measured activation energies of H₂'s reaction with dangling bonds and of the H's loss, with zero-point terms, HSE06 was 0.35 eV off on average (16% of their size). That missed our marks, but beat predicting no change between like cases. The others' mean misses were: HISS 0.36 eV (17%), r²SCAN 0.39 eV (18%). At the Si and Ge of a channel, its barriers counted from H₂ in the gas were on average 0.33 eV too low (21%), and its energies to free an H atom 0.48 eV too high (18%). Some of the measured barriers count from H₂ dissolved in the oxide, which could move that first error by 0.1 eV (6%) either way. Those are all in Si, SiGe, SiC or SiO₂, and no other material's, passivant's or step's energy was checked. r²SCAN's anharmonic X–H stretches were on average 2.6% from 12 measured ones, some of them on free surfaces. That failed our check, as it did no better between like cases than predicting no change. Against 10 measured levels of dangling bonds at Si and SiC under SiO₂, HSE06 was 0.58 eV off on average (28% of the gap). That failed our check, as it did no better between like cases than predicting no change. On Si its +1/0 levels were on average 0.31 eV too low (28%), and its 0/−1 levels 0.13 eV too high (12%). On SiC those of a C adatom over a second-layer C, which may not be the measured centre, were 2.01 eV too high (62%). On the hollow site, which was tried afterwards, its +1/0 level was 0.43 eV too low (13%), and its 0/−1 level 0.92 eV too high (28%). Against 46 measured levels of main-group defects in bulk crystals, placed in the middle of such stacks' channels, HSE06 gave a value for 43, and was 0.13 eV off on average (7% of the gap). That missed our marks, but beat predicting no change between like cases. Against 24 measured levels of transition metals placed likewise, HSE06 was 0.18 eV off on average (13% of the gap). That passed our check. Against 9 measured levels in insulators, which are less surely assigned, HSE06 gave a value for 7, and was 0.54 eV off on average (8% of the insulator's calculated gap), mostly too low. That missed our marks, but beat predicting no change between like cases. Against 36 measured valence offsets at insulators, HSE06 was 0.73 eV off on average (36% of their size), mostly too low. That missed our marks, but beat predicting no change between like cases. HSE06's isotropic hyperfine couplings were a median of 22% from 9 measured ones. That missed our marks, but beat predicting no change between like cases. This stack's HSE06 barrier for holes from Al₀.₂₅Ga₀.₇₅N into amorphous Si₃N₄, at its (0001) face, is 0.83 eV (19% of the latter layer's calculated gap) under one laboratory's measurement. This stack's HSE06 barrier for electrons from Al₀.₂₅Ga₀.₇₅N into amorphous Si₃N₄, at its (0001) face, is 0.70 eV (94%) over one laboratory's measurement. At the nitride's K centre (a dangling bond on Si with three N behind it), HSE06 had the neutral's spin on that Si, as measured, at 6 of 6 sites, and the measured negative U at 2 of 6 sites (with no value at 1). The mean of its two levels was 1.22 eV too low (27% of the gap). This is no independent check. A 4×4 k-mesh moved r²SCAN's formation energies of seven defects by up to 0.03 eV (about 1%) in a stack on Si that is 12 Å wide, and a Si vacancy's by 0.18 eV (about 5%) in one of 11 Å. The search for forms had one round unless the method says two, and it can miss a lower one, above all in a glass. After one round, a harder search put some charge over 0.1 eV lower in r²SCAN in 18 of 70 random defects, by 0.55 eV on average (19% of those formation energies) and up to 1.3. After two, a third round did so in 8 of 50 others, by 0.47 eV on average (23% of those formation energies) and up to 1.0. A state with fewer than two unpaired electrons had our DFT code's light search for lower electronic states, and its standard one lowered none of 180 such states. In 139 defects, VASP's r²SCAN levels on the same structures differed by 0.02 eV on average (0.8% of the first layer's HSE06 gap). In 73 cases drawn at random, a wider search from another seed found a passivated form over 0.1 eV lower in r²SCAN for 21, by up to 3.44 eV (74% of its binding energy). In 69 cases, VASP's r²SCAN binding energy on the same structures differed by 0.03 eV on average (0.5%).", "notes": ["The lone interstitial: In HSE06's charge +1 it brings the new bonds N5–Al50 and N65–H293. In HSE06's charge −1 it brings the new bonds Al50–H293, Al51–H293 and Al56–H293.", "In HSE06 the valence band of amorphous Si₃N₄ reaches into the gap of Al₀.₂₅Ga₀.₇₅N, to 0.74 eV, so a level or a Fermi level under that lies in that band.", "At a level outside the gap of Al₀.₂₅Ga₀.₇₅N, one of the two charges would in time give its carrier to those bands. It stays at the defect here, since this thin cell's gap is wider or its own atoms hold it.", "With the passivant: In charge +2 it lies 0.3 Å into the amorphous Si₃N₄ from interface 1, the metal face, (0001), of Al₀.₂₅Ga₀.₇₅N under Si₃N₄."], "conventions": "Edges, levels and orbitals count from each functional's own valence edge of Al₀.₂₅Ga₀.₇₅N, where that layer comes nearest to the bare defect, though a lone interstitial inside that layer counts from the edge at its own place. A built-in field makes that edge vary with depth, which moves any energy that changes the charge. A binding energy is what it takes to remove the passivant, and a reaction energy is negative where passivation gives energy off. An energy at an edge or at mid-gap has the Fermi level there in Al₀.₂₅Ga₀.₇₅N, and each defect in its lowest held charge. Atoms keep their numbers in the clean stack, added ones follow those, and z runs across the layers. Each near atom is at its periodic image nearest the defect, so a bond may cross the cell's edge. An IAO charge is an atom's charge in our DFT code's intrinsic atomic orbitals.", "band_edges_eV": {"HSE06": {"Al₀.₂₅Ga₀.₇₅N": {"valence": 0.0, "conduction": 3.72}, "amorphous Si₃N₄": {"valence": 0.74, "conduction": 5.19}}, "HISS": {"Al₀.₂₅Ga₀.₇₅N": {"valence": 0.0, "conduction": 4.6}, "amorphous Si₃N₄": {"valence": 0.67, "conduction": 5.95}}, "TASK": {"Al₀.₂₅Ga₀.₇₅N": {"valence": 0.0, "conduction": 3.68}, "amorphous Si₃N₄": {"valence": 0.83, "conduction": 5.34}}, "r²SCAN": {"Al₀.₂₅Ga₀.₇₅N": {"valence": 0.0, "conduction": 2.9}, "amorphous Si₃N₄": {"valence": 0.8, "conduction": 4.35}}, "G₀W₀ from HSE06, in the bulk crystal, on HSE06's scale, with no like correction to the defect's levels": {"known_error": "G₀W₀'s edges aren't shown to be better than the hybrids'. It has no vertex terms or vibrations, its gap of Si is 1.41 eV, or 26% over the 1.12 measured at room temperature, and a start from r²SCAN made seven crystals' gaps 6 to 15% narrower.", "Al₀.₂₅Ga₀.₇₅N": {"valence": -0.83, "conduction": 3.66}}}, "binding_energy_eV": {"against a free H atom": {"with both in charge +1": {"HSE06": 0.8, "HISS": 0.76, "r²SCAN": 0.89}, "with both in charge 0": {"HSE06": 2.93, "HISS": 2.99, "r²SCAN": 3.0}, "at the valence edge": {"HSE06": 4.95, "HISS": 5.4, "r²SCAN": 4.39}, "at mid-gap": {"HSE06": 3.09, "HISS": 3.1, "r²SCAN": 2.94}, "at the conduction edge": {"HSE06": 2.79, "HISS": 2.99, "r²SCAN": 2.67}}, "against interstitial H, as found at one place 5.8 Å into the Al₀.₂₅Ga₀.₇₅N": {"at the conduction edge, where HSE06 gives that the charge −1": {"HSE06": 1.56, "r²SCAN": 1.62}}}, "reaction_energy_at_mid-gap_eV": {"exchanging atoms with H₂ molecules": {"HSE06": -0.82, "HISS": -0.83, "r²SCAN": -0.61}}, "effect on the gap of Al₀.₂₅Ga₀.₇₅N": {"bare, it has the charge +1 across the gap, as a fixed charge or an ionised donor; with the passivant, it has a deep level in the gap": ["HSE06", "r²SCAN"], "bare, it has a deep level in the gap; with the passivant, it has a deep level in the gap": ["HISS", "TASK"]}, "lowest_held_charges_as_the_Fermi_level_rises_through_that_gap": {"bare": {"HSE06": ["+1"], "HISS": ["+1", "0", "−1"], "TASK": ["+1", "0"], "r²SCAN": ["+1"]}, "passivated": {"HSE06": ["+2", "0"], "HISS": ["+2", "0"], "TASK": ["+2", "0"], "r²SCAN": ["+2", "0"]}}, "charge_transition_levels_eV": {"bare": {"+1/0": {"HSE06": 3.86, "HISS": 4.38, "TASK": 3.64, "r²SCAN": 3.23}, "0/−1": {"HSE06": 4.02, "HISS": 4.6, "TASK": 3.77, "r²SCAN": 3.41}}, "passivated": {"+2/+1, which are never the lowest together in HSE06": {"HSE06": 4.15, "HISS": 4.64, "TASK": 3.88, "r²SCAN": 3.51}, "+2/0": {"HSE06": 2.94, "HISS": 3.39, "TASK": 2.41, "r²SCAN": 2.31}, "+1/0, which are never the lowest together in HSE06": {"HSE06": 1.73, "HISS": 2.15, "TASK": 0.94, "r²SCAN": 1.11}}}, "agreement_of_the_functionals": {"spread_of_the_binding_energy_at_mid-gap": "0.16 eV, or 5% of HSE06's binding energy", "all_give_the_reaction_with_the_elements_one_sign": true}, "bare_at_mid-gap_in_HSE06": [{"charge": "+1", "net_spin_moment_mu_B": 0, "atoms": [{"atom": "Si293", "bonds_angstrom": {"N253": 1.737, "N133": 1.783, "N135": 1.788, "N123": 1.798}, "bond_angles_degrees": [106.7, 107.1, 109.6, 109.8, 111.0, 112.4], "iao_charge": 1.43}], "new_bonds_angstrom": {"N123–Si293": 1.8, "N133–Si293": 1.78, "N135–Si293": 1.79, "N253–Si293": 1.74}, "largest_move_of_a_host_atom_angstrom": {"within 5 Å": 0.18, "beyond": 0.05}, "included_correction_for_periodic_images_eV": 0.12}], "passivated_in_HSE06": [{"charge": "+2", "net_spin_moment_mu_B": 0, "atoms": [{"atom": "Si293", "bonds_angstrom": {"N253": 1.74, "N133": 1.78, "N135": 1.785, "N123": 1.798}, "bond_angles_degrees": [107.1, 107.1, 109.0, 109.9, 111.1, 112.5], "iao_charge": 1.44}, {"atom": "H294", "bonds_angstrom": {"N261": 1.036}, "iao_charge": 0.31}], "new_bonds_angstrom": {"N123–Si293": 1.8, "N133–Si293": 1.78, "N135–Si293": 1.79, "N253–Si293": 1.74, "N261–H294": 1.04}, "largest_move_of_a_host_atom_angstrom": {"within 5 Å": 0.18, "beyond": 0.11}, "included_correction_for_periodic_images_eV": 0.45, "near_atoms_angstrom": {"N135": [0.08, 0.14, -0.96], "Si293": [-0.34, -1.55, -0.58], "N253": [-0.43, -1.69, 1.15], "Ga150": [-1.32, 1.56, -0.43], "Ga142": [1.99, 0.65, -0.32], "H156": [-1.11, 1.54, 2.18], "N133": [-1.94, -2.01, -1.22], "N240": [2.59, 0.35, 1.61], "N123": [0.91, -2.68, -1.19], "N155": [-1.84, 2.02, 1.61], "Si211": [0.85, -2.63, 1.9], "Si198": [-2.04, -2.04, 1.79], "N121": [2.26, 2.45, -1.1], "N242": [0.25, 1.21, 3.33], "N129": [-0.81, 3.29, -1.13], "Si229": [1.95, 1.16, 2.91], "H159": [0.86, 3.58, 1.03], "Al136": [0.95, 3.73, -0.55], "H294": [3.61, -4.02, 1.42], "N261": [3.95, -4.99, 1.51]}}, {"charge": "+1", "net_spin_moment_mu_B": 1, "atoms": [{"atom": "Si293", "bonds_angstrom": {"N135": 1.718, "N133": 1.76, "N123": 1.766, "N253": 1.879}, "bond_angles_degrees": [103.3, 104.5, 108.2, 110.2, 113.6, 116.1], "iao_charge": 1.44}, {"atom": "H294", "bonds_angstrom": {"N253": 1.029}, "iao_charge": 0.32}, {"atom": "Ga150", "bonds_angstrom": {"N129": 1.994, "N134": 2.01, "N135": 2.264, "N155": 2.311}, "bond_angles_degrees": [99.5, 101.8, 102.9, 105.2, 108.9, 135.2], "iao_charge": 0.56, "iao_charge_in_the_clean_stack": 0.89}], "new_bonds_angstrom": {"N123–Si293": 1.77, "N133–Si293": 1.76, "N135–Si293": 1.72, "N253–Si293": 1.88, "N253–H294": 1.03}, "largest_move_of_a_host_atom_angstrom": {"within 5 Å": 0.36, "beyond": 0.17}, "hirshfeld_spins": {"Ga150": 0.38, "N135": 0.13, "N155": 0.08}, "hyperfine_couplings_MHz": [{"atom": "Ga150", "isotope": "Ga-69", "isotropic": 3732.5, "principal_values": [3667.0, 3677.4, 3853.2]}, {"atom": "N135", "isotope": "N-14", "isotropic": 91.6, "principal_values": [85.7, 86.0, 103.0]}, {"atom": "N155", "isotope": "N-14", "isotropic": 53.9, "principal_values": [50.7, 50.9, 60.2]}, {"atom": "N129", "isotope": "N-14", "isotropic": 23.5, "principal_values": [21.0, 21.1, 28.4]}], "localised_orbitals": [{"eV": 2.55, "spin": "up", "filling": 1.0, "share_on_the_near_atoms": 0.66, "largest_shares": {"Ga150": 0.34, "N135": 0.13, "N155": 0.08, "H294": 0.06}}], "included_correction_for_periodic_images_eV": 0.12}, {"charge": "0", "net_spin_moment_mu_B": 0, "atoms": [{"atom": "Si293", "bonds_angstrom": {"N135": 1.735, "N253": 1.756, "N133": 1.783, "N123": 1.795}, "bond_angles_degrees": [105.4, 108.4, 109.4, 110.3, 111.4, 111.9], "iao_charge": 1.44}, {"atom": "H294", "bonds_angstrom": {"Ga150": 1.697}, "iao_charge": -0.21}], "new_bonds_angstrom": {"N123–Si293": 1.8, "N133–Si293": 1.78, "N135–Si293": 1.73, "Ga150–H294": 1.7, "N253–Si293": 1.76}, "largest_move_of_a_host_atom_angstrom": {"within 5 Å": 0.35, "beyond": 0.11}, "included_correction_for_periodic_images_eV": 0.0}], "hydrogen's_vibrations_in_r²SCAN": {"charge": "+2", "stretches_with_only_that_bond's_atoms_moving_per_cm": [{"bond": "N261–H294", "length_angstrom": 1.038, "with_H": {"harmonic": 3106, "anharmonic_fundamental": 2859}, "with_D": {"harmonic": 2269, "anharmonic_fundamental": 2139}}], "harmonic_modes_of_its_H_with_all_other_atoms_held_per_cm": [1126, 1189, 3011], "their_zero_point_energy_eV": {"H": 0.33, "D": 0.234}}, "higher_forms_with_the_passivant": {"charge +2": {"r²SCAN": [{"eV_higher": 0.28, "net_spin_moment_mu_B": 0, "new_bonds_angstrom": {"N123–Si293": 1.8, "N133–Si293": 1.78, "N135–Si293": 1.78, "N253–Si293": 1.75, "N276–H294": 1.05}}, {"eV_higher": 0.34, "net_spin_moment_mu_B": 0, "new_bonds_angstrom": {"N123–Si293": 1.79, "N133–Si293": 1.78, "N135–Si293": 1.78, "N243–H294": 1.03, "N253–Si293": 1.75}}, {"eV_higher": 0.77, "net_spin_moment_mu_B": 0, "new_bonds_angstrom": {"N123–Si293": 1.77, "N133–Si293": 1.76, "N135–Si293": 1.76, "N253–Si293": 1.86, "N253–H294": 1.03}}, {"eV_higher": 0.97, "net_spin_moment_mu_B": 0, "new_bonds_angstrom": {"N123–Si293": 1.79, "N133–Si293": 1.79, "N135–Si293": 1.78, "N238–H294": 1.02, "N253–Si293": 1.75}}, {"eV_higher": 1.75, "net_spin_moment_mu_B": 0, "new_bonds_angstrom": {"N123–Si293": 1.78, "N133–Si293": 1.75, "N135–Si293": 1.8, "N135–H294": 1.02, "N253–Si293": 1.73}, "broken_bonds_angstrom": {"N135–Ga142": 3.08}}, {"eV_higher": 1.82, "net_spin_moment_mu_B": 0, "new_bonds_angstrom": {"N121–H294": 1.02, "N123–Si293": 1.8, "N133–Si293": 1.75, "N135–Si293": 1.8, "N253–Si293": 1.74}, "broken_bonds_angstrom": {"N121–Ga142": 3.03}}, {"eV_higher": 1.9, "net_spin_moment_mu_B": 0, "new_bonds_angstrom": {"N123–Si293": 1.77, "N133–Si293": 1.77, "N135–Si293": 1.79, "N135–H294": 1.02, "N253–Si293": 1.73}, "broken_bonds_angstrom": {"N135–Ga150": 3.08}}, {"eV_higher": 1.98, "net_spin_moment_mu_B": 0, "new_bonds_angstrom": {"N123–Si293": 1.81, "N126–H294": 1.01, "N133–Si293": 1.79, "N135–Si293": 1.79, "N253–Si293": 1.73}, "broken_bonds_angstrom": {"Ga111–N126": 2.93}}, {"eV_higher": 2.02, "net_spin_moment_mu_B": 0, "new_bonds_angstrom": {"N121–H294": 1.03, "N123–Si293": 1.8, "N133–Si293": 1.78, "N135–Si293": 1.79, "N253–Si293": 1.74}}, {"eV_higher": 2.24, "net_spin_moment_mu_B": 0, "new_bonds_angstrom": {"N63–Ga108": 2.3, "N123–Si293": 1.82, "N123–H294": 1.01, "N133–Si293": 1.78, "N135–Si293": 1.77, "N253–Si293": 1.71}, "broken_bonds_angstrom": {"Ga108–N123": 2.85}}]}, "charge +1": {"HSE06": [{"eV_higher": 0.03, "net_spin_moment_mu_B": 1, "new_bonds_angstrom": {"N123–Si293": 1.77, "N133–Si293": 1.77, "N135–Si293": 1.76, "N135–H294": 1.05, "Ga150–H294": 1.91, "N253–Si293": 1.74}, "broken_bonds_angstrom": {"N135–Ga150": 2.93}}], "r²SCAN": [{"eV_higher": 0.04, "net_spin_moment_mu_B": 1, "new_bonds_angstrom": {"N123–Si293": 1.77, "N133–Si293": 1.78, "N135–Si293": 1.76, "N135–H294": 1.06, "Ga150–H294": 1.88, "N253–Si293": 1.74}, "broken_bonds_angstrom": {"N135–Ga150": 2.92}}, {"eV_higher": 0.26, "net_spin_moment_mu_B": 1, "new_bonds_angstrom": {"N123–Si293": 1.79, "N133–Si293": 1.75, "N135–Si293": 1.78, "N135–H294": 1.06, "Ga142–H294": 1.88, "N253–Si293": 1.74}, "broken_bonds_angstrom": {"N135–Ga142": 2.93}}, {"eV_higher": 0.41, "net_spin_moment_mu_B": 1, "new_bonds_angstrom": {"N123–Si293": 1.8, "N126–H294": 1.02, "N133–Si293": 1.78, "N135–Si293": 1.76, "N253–Si293": 1.74}, "broken_bonds_angstrom": {"N126–Ga142": 3.07}}, {"eV_higher": 0.75, "net_spin_moment_mu_B": 1, "new_bonds_angstrom": {"Ga120–H294": 1.88, "N123–Si293": 1.8, "N133–Si293": 1.78, "N135–Si293": 1.83, "N135–H294": 1.07, "N253–Si293": 1.72}, "broken_bonds_angstrom": {"Ga120–N135": 2.92}}, {"eV_higher": 1.49, "net_spin_moment_mu_B": 1, "new_bonds_angstrom": {"Ga120–H294": 1.9, "N123–Si293": 1.81, "N133–Si293": 1.78, "N135–Si293": 1.79, "N253–Si293": 1.73}}]}, "charge 0": {"r²SCAN": [{"eV_higher": 1.24, "net_spin_moment_mu_B": 0, "new_bonds_angstrom": {"N123–Si293": 1.8, "N126–H294": 1.02, "N133–Si293": 1.79, "N135–Si293": 1.71, "Ga142–Ga150": 2.49, "N253–Si293": 1.76}, "broken_bonds_angstrom": {"N126–Ga142": 3.25}}, {"eV_higher": 1.56, "net_spin_moment_mu_B": 0, "new_bonds_angstrom": {"Ga111–H294": 1.85, "Ga120–H294": 1.69, "N123–Si293": 1.81, "N133–Si293": 1.79, "N135–Si293": 1.79, "N253–Si293": 1.74}}, {"eV_higher": 1.69, "net_spin_moment_mu_B": 0, "new_bonds_angstrom": {"N123–Si293": 1.79, "N133–Si293": 1.79, "N135–Si293": 1.69, "N243–H294": 1.03, "N253–Si293": 1.78}}, {"eV_higher": 1.83, "net_spin_moment_mu_B": 0, "new_bonds_angstrom": {"N123–Si293": 1.79, "N133–Si293": 1.76, "N135–Si293": 1.75, "N135–H294": 1.09, "Ga142–H294": 1.8, "N253–Si293": 1.75}, "broken_bonds_angstrom": {"N135–Ga142": 2.88}}, {"eV_higher": 2.22, "net_spin_moment_mu_B": 0, "new_bonds_angstrom": {"N123–Si293": 1.79, "N133–Si293": 1.8, "N135–Si293": 1.7, "N238–H294": 1.02, "N253–Si293": 1.78}}, {"eV_higher": 3.71, "net_spin_moment_mu_B": 0, "new_bonds_angstrom": {"Ga108–H294": 1.94, "N123–Si293": 1.83, "N123–H294": 1.02, "N133–Si293": 1.78, "N135–Si293": 1.69, "N253–Si293": 1.74}, "broken_bonds_angstrom": {"Ga108–N123": 2.77}}]}}, "run_times": ["r²SCAN relaxation in our DFT code, 25 runs (292 to 293 atoms): 58 to 549 s each on 16 vCPUs (AMD EPYC, Intel Xeon).", "search of the defect's forms with the learned potential PET-MAD, 6 runs (292 to 293 atoms): 249 to 705 s each on 16 vCPUs (AMD EPYC, Intel Xeon).", "r²SCAN single point with a search for lower states in our DFT code, 4 runs (292 to 293 atoms): 136 to 545 s each on 16 vCPUs (AMD EPYC, Intel Xeon).", "r²SCAN rough single points on the proposed forms in our DFT code, 16 runs (292 to 293 atoms): 68 to 198 s each on 16 vCPUs (AMD EPYC, AMD EPYC 9755, Intel Xeon, Intel Xeon 6975P-C).", "r²SCAN relaxation in our DFT code, 42 runs (292 to 293 atoms): 11 to 28 s each on one H100.", "relaxations with a learned potential, and not DFT, 19 runs (292 to 293 atoms): 7 to 22 s each on one shared H100.", "r²SCAN single point with a search for lower states in our DFT code, 8 runs (292 to 293 atoms): 11 to 24 s each on one H100.", "HSE06 relaxation in our DFT code (292 atoms): 342 s on 16 vCPUs (AMD EPYC).", "HSE06 single point with a search for lower states in our DFT code, 4 runs (292 to 293 atoms): 33 to 58 s each on one H200.", "HSE06 relaxation in our DFT code, 7 runs (292 to 293 atoms): 15 to 36 s each on one H100.", "HSE06 single point with a search for lower states in our DFT code, 6 runs (292 to 293 atoms): 36 to 47 s each on one H100.", "HISS single point with a search for lower states in our DFT code, 6 runs (292 to 293 atoms): 55 to 81 s each on one H100.", "HISS single point with a search for lower states in our DFT code (292 atoms): 59 s on one H200.", "TASK single point with a search for lower states in our DFT code, 6 runs (292 to 293 atoms): 13 to 24 s each on one H100.", "TASK single point with a search for lower states in our DFT code (292 atoms): 134 s on 16 vCPUs (AMD EPYC).", "r²SCAN displacements of hydrogen in our DFT code (293 atoms): 631 s on 16 vCPUs (Intel Xeon 6975P-C).", "HSE06 relaxation in our DFT code, 5 runs (293 atoms): 14 to 27 s each on one H200."]}